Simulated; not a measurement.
{"formula": "CaAgPaS4", "space_group": "Imma", "property": "orbital make-up of the electronic states", "method": {"name": "r²SCAN+rVV10, with Löwdin's projections of the states", "program": "our DFT code", "known_error": "In our tests on 61 crystals, our DFT code and VASP agreed within 0.05 eV on a centre and 1 point on a share nine times in ten, but another choice of orbitals often changes a share by 10 to 60% of itself, and typically moves a centre by 0.1 eV, or by 0.3 for an early metal's d and 0.7 for a metal's p."}, "notes": ["Our DFT code projects the states on free atoms' orbitals, made orthogonal by Löwdin's method, and our own script averages over energy, so counts and shares are approximate.", "A shell's centre is the mean energy of the middle 80% of its filled states, over all its element's atoms, and its marks are the means around their 10% and 90% points. Its count includes its share of the bonds, so a formally empty shell has one too.", "Energies are from the valence-band top, and states are counted down to −12 eV, or −17 for Pa 6d and S 3p. A shell may have gaps between its marks, so its centre is a mean and needn't be a level. Weight in a distant band can pull a mark far out, and the centre too.", "In reality the 5f states of Pa are much changed by spin–orbit coupling and by correlation, which are left out, so their figures are only a rough guide.", "The shares of the highest filled and the lowest empty state are means over any states that are degenerate with them. Those within 0.3 eV can differ, since a flatter band nearby can outweigh that state.", "The rest of the states lies in shells that aren't named, such as most elements' outer s, or in no orbital, as between the atoms. Most metals' empty p shells aren't projected on, so their neighbours' counts and shares take in part of that weight.", "The empty d shell of Ca is projected on for the shares, and not for the counts.", "The d shells of Ca and Pa are wide enough to take in part of the neighbours' states, so their weight in the filled states can be too high.", "The remaining notes are on the crystal's structure and ground state.", "Few compounds of Pa have been made, so a missing competing phase is likelier than usual.", "r²SCAN+rVV10 puts Cu's and Ag's filled d levels too high, so such a compound's gap is typically 0.6 to 1.1 eV too narrow, and can close.", "With spin–orbit coupling a gap in r²SCAN+rVV10 is usually too narrow, so it needn't be nearer the real one than the gap without."], "values": {"filled_shells": {"Ag 4d": {"electrons_per_atom": 9.9, "centre_eV": -2.37, "lower_mark_eV": -3.4, "upper_mark_eV": -0.5}, "Pa 6d": {"electrons_per_atom": 2.7, "centre_eV": null, "lower_mark_eV": null, "upper_mark_eV": -1.1}, "Pa 5f": {"electrons_per_atom": 1.7, "centre_eV": -1.08, "lower_mark_eV": -3.5, "upper_mark_eV": -0.2}, "S 3p": {"electrons_per_atom": 4.7, "centre_eV": -1.79, "lower_mark_eV": -3.4, "upper_mark_eV": -0.4}}, "shares_within_0.3_eV_of_the_valence_band_top_percent": {"S 3p": 62, "Ag 4d": 22, "Pa 5f": 9, "Ca 3d": 3, "Pa 6d": 1, "the rest": 3}, "shares_within_0.3_eV_of_the_conduction_band_bottom_percent": {"Pa 5f": 93, "Pa 6d": 2, "S 3p": 2, "Ca 3d": 1, "the rest": 2}, "shares_of_the_highest_filled_state_percent": {"S 3p": 69, "Ag 4d": 25, "Pa 6d": 1, "Pa 5f": 1, "the rest": 4}, "shares_of_the_lowest_empty_state_percent": {"Pa 5f": 94, "S 3p": 1, "the rest": 5}}, "structure": {"cell": {"a": 7.762, "b": 8.136, "c": 11.2}, "sites": [["Ag", "4e", 0, 0.25, 0.6397], ["Ca", "4c", 0.25, 0.25, 0.25], ["Pa", "4a", 0, 0, 0], ["S", "8h", 0, 0.0062, 0.2302], ["S", "8i", 0.2285, 0.25, 0.9982]], "relaxed_in": "r²SCAN+rVV10", "starting_structure": "a calculated one from the Alexandria database"}, "ground_state": {"method": "r²SCAN+rVV10", "program": "our DFT code", "energy_above_hull_meV_per_atom": 40, "magnetic_order": "none"}, "notes_on_the_results": {"notes": ["Part of Pa 6d lies far down, among the s bands, which pull its lower mark down to −11.7 eV, and can pull its centre too, which comes out at −4.01 eV, so neither is given as a value."]}, "run_times": {"this_property": ["Our DFT code, r²SCAN+rVV10 single point with density of states, 2 runs (14 atoms, 4×4×4 k-mesh, 9×9×9 k-mesh for the density of states): 21 to 41 s each on 16 vCPUs.", "Of these, the runs added for the analysis of the shells (methods run: r²SCAN+rVV10) used 5.6 vCPU-minutes.", "Of these, the runs added for the analysis of the band edges (methods run: r²SCAN+rVV10) used 11 vCPU-minutes.", "A calculation may also rest on runs that weren't added for it."]}}